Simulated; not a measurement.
{"formula": "Hg3ZnS4", "space_group": "P-43m", "property": "point defect", "of": {"defect": "Fe on Zn's site"}, "method": {"name": "r²SCAN+rVV10 supercell at one k-point, searched from several starting structures in PBEsol, corrected for its size, and set against HSE06's band edges", "program": "VASP 6.6.1, with our DFT code for the band edges and the permittivity, and pydefect 0.10.1 for the correction", "known_error": "Twenty-nine levels of Ti to Cu, nearly all in tetrahedral semiconductors, were 0.2 eV from measured ones on average, but both in gaps of over 3.5 eV were 0.8 too high; formation energies were 0.5 eV off for Schottky and Frenkel pairs, nearly all in halides, and a like calculation of neutral oxygen vacancies was 0.8 eV off."}, "notes": ["Charges from +4 to −4 were calculated, in a supercell of 48 atoms whose images lie 10.0 Å apart. There, at one mean-value k-point, away from Γ, VASP relaxed 45 defect structures with PBEsol, and then, with r²SCAN+rVV10, the best at each charge that the defect held. A relaxation stops, often at its first step in the second functional, once it is predicted to gain under 4 meV more in the first or 8 meV in the second, and that gain is counted. One that runs out of steps may have up to 50 meV left. The size correction (after Kumagai and Oba) uses a static permittivity of 18.5, from our DFT code's perturbation theory with r²SCAN. That functional gives this crystal a direct gap of only 0.44 eV, so the permittivity is a rough one, from a coarse k-mesh that avoids the points of high symmetry.", "Where Fe has a partly filled d or f shell, its levels are less sure, since r²SCAN misplaces such a shell."], "caution": "Some of these results are doubtful; see the notes after them.", "structure": {"cell": {"a": 5.757}, "sites": [["Hg", "3c", 0, 0.5, 0.5], ["Zn", "1a", 0, 0, 0], ["S", "4e", 0.2343, 0.2343, 0.2343]], "relaxed_in": "r²SCAN+rVV10", "starting_structure": "a calculated one from the Alexandria database"}, "values": {"host_band_gap_eV": 1.04, "stable_charges": [1, 0], "transition_levels": [{"charges": "+1/0", "above_valence_band_eV": 0.96, "below_conduction_band_eV": 0.09}], "formation_energy_with_fermi_level_at_valence_band_top_eV": {"+1": -0.65, "0": 0.3, "-1": 2.2}, "formation_energy_with_fermi_level_in_mid_gap_eV": -0.13, "growth_for_these_energies": {"favours_the_defect": "most", "chemical_potentials_from_elements_at_0_K_eV": {"Fe": -0.74, "Zn": -1.46}, "in_equilibrium_with": ["the phases into which the crystal would decompose, in its place", "elemental Hg", "solid HgS from the Materials Project", "solid ZnS from the Materials Project", "solid FeS₂ from the Materials Project"]}, "unpaired_electrons": {"+1": 5, "0": 4}}, "ground_state": {"method": "r²SCAN+rVV10", "program": "our DFT code", "energy_above_hull_meV_per_atom": 42, "magnetic_order": "none"}, "notes_on_the_results": {"notes": ["Aligned by the mean electrostatic potential, HSE06's valence-band top lies 0.35 eV below r²SCAN+rVV10's, and its conduction-band bottom 0.30 eV above r²SCAN+rVV10's, whose gap is 0.40 eV with the supercell's settings. These values leave out spin–orbit coupling, which narrows the ground state's gap by 0.04 eV. Unless it is said below, a deep level stays put while those edges move, so its depth changes by that edge's shift.", "At a charge of 0, with four unpaired electrons and 92% of the atoms' spin on one Fe, it has 4 S at 2.31 Å, where Zn had 4 S at 2.34 Å. At a charge of +1, with five unpaired electrons and 83% of the atoms' spin on one Fe, it has 4 S at 2.29 Å, where Zn had 4 S at 2.34 Å.", "These energies put the crystal 42 meV per atom above its competing phases of other formulas, so it is taken as level with them, which narrows the chemical potentials' range or fixes them.", "With the Fermi level at the valence-band top, the formation energy is 0.45 eV at a charge of +3, 4.95 eV at −2, 7.84 eV at −3 and 10.27 eV at −4. By these runs those charges are never stable, and in a larger cell the defect may not keep them.", "With the Fermi level less than 0.65 eV above the valence-band top its energy is below zero, so it would form until it had pushed the Fermi level back.", "At a charge of −1, where it isn't stable, the last carriers may be the band's own, which only so small a cell holds near the defect. The level (+1/0) lies inside r²SCAN's own conduction band, and would leave the gap if it moved with that edge to HSE06's. An electron that might trap itself beside it wasn't sought. Only the nearest neighbours are listed, so longer bonds may be left out.", "The remaining notes are on the crystal's structure and ground state.", "In r²SCAN+rVV10, a gap as narrow as this crystal's is often half the real one, or less."]}, "run_times": {"this_property": ["Our DFT code, r²SCAN single point, 2 runs (8 atoms): 4 s (54 k-points) and 6 s (256 k-points) on 4 vCPUs (AMD EPYC).", "Our DFT code, r²SCAN single point with band energies, 3 runs (8 atoms): from 5 s (128 k-points, bands at 2 k-points) to 12 s (128 k-points, bands at 48 k-points) on 4 vCPUs (AMD EPYC), summing to 25 s.", "Our DFT code, HSE06 single point with band energies (8 atoms, 5×5×5 k-mesh, bands at 2 k-points): 45 s on 16 vCPUs (AMD EPYC).", "Our DFT code, r²SCAN DFPT permittivity and Born charges with their ground state (8 atoms, 54 k-points): 1.7 min on 4 vCPUs (AMD EPYC).", "Our DFT code, r²SCAN DFPT Γ-point phonons with their ground state (8 atoms, 54 k-points): 9.4 min on 4 vCPUs (AMD EPYC).", "pydefect, finite-size charge corrections, 53 runs: 1 to 3 s each on 4 vCPUs (AMD EPYC), summing to 1.8 min.", "Its runs, timed or not, include those on the perfect crystal, and any on an element, but not those behind its hull of competing phases."]}}